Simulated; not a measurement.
{"formula": "PdInSn", "space_group": "Fmmm", "property": "Bader charges", "method": {"name": "r²SCAN, with Bader's analysis of the density", "program": "our DFT code", "known_error": "In our tests on over 100 crystals, our DFT code's and VASP's mean charges of an element differed by 0.01 e in the median, and by about 0.3 e at most, in perchlorates, where our DFT code's match a calculation with all the electrons."}, "notes": ["A Bader charge is not an oxidation state: in a salt it's usually smaller, and in an alloy it also counts how the atoms share the space.", "Our own script averages the atoms' charges, and gives any maximum of the density on a bond between two like atoms of a non-metal or metalloid to those atoms.", "Electrons between the atoms, as in an electride, count as an atom's unless the density has a maximum there.", "The values leave out spin–orbit coupling."], "values": {"mean_charges_e": {"Pd": -0.69, "In": 0.37, "Sn": 0.32}, "mean_basin_volumes_Å3": {"Pd": 19.1, "In": 20.6, "Sn": 22.0}}, "structure": {"cell": {"a": 5.67, "b": 9.212, "c": 9.447}, "sites": [["Pd", "8f", 0.25, 0.25, 0.25], ["In", "8h", 0, 0.1618, 0], ["Sn", "8i", 0, 0, 0.3408]], "relaxed_in": "r²SCAN", "starting_structure": "a calculated one, made by putting other elements into a structure from the Materials Project or the Crystallography Open Database and relaxing it with the learned potential PET-OMat"}, "ground_state": {"method": "r²SCAN", "program": "our DFT code", "energy_above_hull_meV_per_atom": 70, "magnetic_order": "none"}, "notes_on_the_results": {"notes": ["The remaining notes are on the crystal's structure and ground state.", "The crystal lies 70 meV per atom above another structure of this formula, one from Alexandria in space group F-43m."]}, "run_times": {"this_property": ["Our DFT code, r²SCAN single point with Bader charges (6 atoms, 9×9×9 k-mesh): 18 s on 4 vCPUs (Intel Xeon)."]}}